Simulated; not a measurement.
{"formula": "Pb2MnO4", "space_group": "P-42_1c", "property": "relaxed structure and ground state", "method": {"name": "r²SCAN+D4", "program": "dft", "in_general": "The crystal is relaxed with density functional theory in a plane-wave PAW code, using r²SCAN+D4, with spin. That is r²SCAN, a meta-GGA functional, with the D4 correction for dispersion forces. DFT starts from a learned potential's guess (PET-MAD or PET-OMat) where that lies near the starting structure, and from the starting structure too where the guess goes far. A few collinear magnetic orders are tried wherever a moment survives, and the relaxation keeps the starting symmetry unless such an order lowers it. All this is at 0 K, for perfectly ordered crystals, without zero-point energy, spin–orbit coupling or a Hubbard U. D4 adds an attraction between pairs of atoms, whose strength goes by their elements, their numbers of neighbours and their estimated charges, and a term for triples. For many elements the pairs' strength can change abruptly with the number of neighbours, which put steps of up to 40 meV per atom in the energies of their measured crystals as we scaled the cells. Such steps turned up with Be, Na, Mg, K, Ca, Cr, Mn, Fe, Co, Ni, Rb, Sr, Tc, Ru, Pd, In, Sn, Cs, Ba, Eu, Re, Os, Tl and Pb, though seldom with some of them. Smaller ones, of up to about 7 meV per atom, also turned up with some of the other elements, most often Mo and W.", "caveats": ["Spin–orbit coupling, which is left out, may narrow this gap. In our tests on 186 insulators with lead, pooled over methods from PBE and r²SCAN to hybrids and G₀W₀, it took 0.3 eV off the gap in the median, and up to 1.4."]}, "notes": ["The dispersion term of r²SCAN+D4 can change abruptly with an atom's number of neighbours. As we scaled measured crystals' cells, this put steps of up to 36 meV per atom in the energies of some with Mn, and of up to 13 meV per atom in the energies of some with Pb. We didn't check this crystal or its elements' references for such a step. One could make its cell and energy wrong."], "caution": "Some of these results are doubtful; see the notes after them.", "values": {"volume_Å3_per_atom": 15.01, "density_g_per_cm3": 8.43, "formation_energy_eV_per_atom": -1.655, "band_gap_eV": 1.77, "least_direct_gap_eV": 1.87, "magnetic_order": "antiferromagnetic", "net_spin_moment_μB_per_formula_unit": 0.0, "largest_atomic_spin_moment_μB": 2.45}, "structure": {"cell": {"a": 12.82, "c": 5.115}, "sites": [["Pb", "8e", 0.0044, 0.3306, 0.2067], ["Pb", "8e", 0.0775, 0.1233, 0.756], ["Mn", "8e", 0.1951, 0.772, 0.7619], ["O", "8e", 0.0596, 0.7724, 0.8983], ["O", "8e", 0.0869, 0.187, 0.3429], ["O", "8e", 0.143, 0.7214, 0.4359], ["O", "8e", 0.1749, 0.2572, 0.9242]], "relaxed_in": "r²SCAN+D4", "starting_structure": "a measured one from the Crystallography Open Database", "before_relaxation": {"space_group": "P-42_1c", "cell": {"a": 12.773, "c": 5.142}, "sites": [["Pb", "8e", 0.007, 0.3308, 0.2039], ["Pb", "8e", 0.0776, 0.1221, 0.7563], ["Mn", "8e", 0.1959, 0.7719, 0.7633], ["O", "8e", 0.055, 0.772, 0.928], ["O", "8e", 0.082, 0.186, 0.38], ["O", "8e", 0.138, 0.713, 0.445], ["O", "8e", 0.165, 0.251, 0.945]]}}, "measured": ["Measured at an unlisted temperature: a = 12.773 Å and c = 5.142 Å (Teichert and Müller-Buschbaum, Zeitschrift für anorganische und allgemeine Chemie, 1991; COD 2002499). The relaxed volume is 0.2% larger. In the measured cell, the relaxed fractional coordinates put every atom within 0.21 Å of its measured place. One Mn atom's 6 nearest O in the measured crystal lie at a mean of 1.97 Å, and in the relaxed one the same atoms lie at a mean of 1.90 Å. One Pb atom's 3 nearest O in the measured crystal lie at a mean of 2.22 Å, and in the relaxed one the same atoms lie at a mean of 2.29 Å. Either the calculation or the measurement may be at fault, since published coordinates are often much less sure than the cell."], "notes_on_the_results": {"notes": ["Relaxed Pb₂MnO₄: space group P-42_1c, 56 atoms in the primitive cell, 15.01 Å³ per atom, 8.43 g/cm³", "Neighbours: Pb1 has 4 O (3 at 2.21 to 2.32 and 1 at 2.78 Å) [PbO₄, all to one side, with angles of 61 to 144°; 2 more O at 3.23 to 3.25 Å]. Pb2 has 5 O (3 at 2.27 to 2.33 and 2 at 2.74 to 2.77 Å) [2 more O at 3.08 to 3.11 Å]. Mn has 6 O at 1.87 to 1.93 Å [MnO₆ octahedron, angles 81 to 100°]. O1 has 1 Mn at 1.87 Å and 3 Pb (1 at 2.21, 1 at 2.33 and 1 at 2.74 Å). O2 has 1 Mn at 1.89 Å and 2 Pb at 2.23 and 2.27 Å. O3 and O4 have 2 Mn at 1.91 to 1.93 Å (98 to 99° apart) and 2 Pb (1 at 2.29 to 2.32 and 1 at 2.77 to 2.78 Å). The shortest Mn–Mn distance is 2.91 Å, Pb–Mn 3.26 Å and Pb–Pb 3.63 Å.", "DFT ends in this structure both from the starting structure and from a learned potential's guess.", "Formation energy: −1.655 eV per atom, from fcc Pb (space group Fm-3m), antiferromagnetic δ-Mn (space group Im-3m, not its usual form) and O₂ molecules.", "Magnetism: undecided, since the lowest states are too close to rank with confidence. One has a net moment of 0.7 μB per formula unit, and the results here are for another, which is antiferromagnetic, with no net moment. Spins are opposed in all of the Mn–Mn pairs at 2.91 Å. The spins form alternating (001) layers, 2.6 Å apart. The moments within atomic spheres, whose radii are about 0.4 of each atom's shortest bond and so grow with it, are Mn ±2.45 μB.", "This is the lowest state found from 29 collinear starts. On the structure relaxed from parallel spins, rougher runs with fewer k-points give the states these energies in meV per Mn, by the share of Mn–Mn pairs that are opposed: half at 2.91 Å and half at 5.96 Å, −3.1; none at 2.91 Å and half at 5.96 Å, −3.0; 1/4 at 2.91 Å and half at 5.96 Å, −2.8; half at 2.91 Å and 3/4 at 5.96 Å, −2.7; all at 2.91 Å and half at 5.96 Å, −2.5; this order (all at 2.91 Å and all at 5.96 Å), −2.4; parallel, 0. With each relaxed and with the full k-points, this state lies 3.2 meV per Mn below parallel spins. The order that is lowest in the list has no final run to set against this one, so the pattern of the opposed spins is in doubt. The list leaves out further states, from −2.6 up.", "Band gap (r²SCAN+D4): 1.77 eV, indirect, from Γ to a point near k = (0, 0, 0.38). The least direct gap is 1.87 eV, at a point near k = (0, 0, 0.34). Spin–orbit coupling, which is left out, may narrow this gap. In our tests on 186 insulators with lead, pooled over methods from PBE and r²SCAN to hybrids and G₀W₀, it took 0.3 eV off the gap in the median, and up to 1.4. Here k is in the reciprocal axes of the conventional cell."], "on_the_method": {"caveats": ["The order that is lowest in the list has no final run to set against this one, so the pattern of the opposed spins is in doubt."]}}, "run_times": {"this_calculation": ["The learned potential PET-OMat, first guess at the structure, which DFT may not use (56 atoms): 12 s on 4 vCPUs (AMD EPYC).", "r²SCAN+D4 single point, 32 runs (spin-polarised): from 16 s (56 atoms, 8 k-points, light settings) to 1.8 min (56 atoms, 40 k-points) on 16 vCPUs, summing to 18 min.", "r²SCAN+D4 single point, 2 runs (56 atoms, 8 k-points, light settings): 54 s and 92 s (spin-polarised) on 4 vCPUs (Intel Xeon).", "r²SCAN+D4 relaxation, 4 runs (56 atoms, 12 k-points, spin-polarised): from 56 s to 3.8 min (both of those: 5 steps) on 16 vCPUs, summing to 7.9 min.", "r²SCAN+D4 single point with band energies, 3 runs (56 atoms, 40 k-points, spin-polarised): from 99 s (bands at 21 k-points) to 4.1 min (bands at 51 k-points) on 16 vCPUs, summing to 9.1 min.", "Together these used 9.5 vCPU-hours."]}}